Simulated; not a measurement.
{"formula": "AgGa5Bi", "space_group": "P4/mmm", "property": "Bader charges", "method": {"name": "r²SCAN, with Bader's analysis of the density", "program": "our DFT code", "known_error": "In our tests on over 100 crystals, our DFT code's and VASP's mean charges of an element differed by 0.01 e in the median, and by about 0.3 e at most, in perchlorates, where our DFT code's match a calculation with all the electrons."}, "notes": ["A Bader charge is not an oxidation state: in a salt it's usually smaller, and in an alloy it also counts how the atoms share the space.", "Our own script averages the atoms' charges, and gives any maximum of the density on a bond between two like atoms of a non-metal or metalloid to those atoms.", "Electrons between the atoms, as in an electride, count as an atom's unless the density has a maximum there.", "The values leave out spin–orbit coupling."], "values": {"mean_charges_e": {"Ag": -0.24, "Ga": 0.04, "Bi": 0.06}, "mean_basin_volumes_Å3": {"Ag": 18.6, "Ga": 18.9, "Bi": 32.3}}, "structure": {"cell": {"a": 4.106, "c": 8.613}, "sites": [["Ag", "1a", 0, 0, 0], ["Ga", "1c", 0.5, 0.5, 0], ["Ga", "4i", 0, 0.5, 0.2357], ["Bi", "1d", 0.5, 0.5, 0.5]], "relaxed_in": "r²SCAN", "starting_structure": "a calculated one from the Alexandria database"}, "ground_state": {"method": "r²SCAN", "program": "our DFT code", "energy_above_hull_meV_per_atom": 160, "magnetic_order": "none"}, "run_times": {"this_property": ["Our DFT code, r²SCAN single point with Bader charges (7 atoms, 576 k-points): 8 s on 4 vCPUs (AMD EPYC)."]}}